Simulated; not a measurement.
{"formula": "CsNiBr3", "space_group": "P6_3/mmc", "property": "surface energy and band edges", "of": {"face": "(1 0 -1 1)", "termination": "half a plane of Ni, with 2 Br at 0.41 Å beneath it as cut"}, "method": {"name": "r²SCAN+U+rVV10 (U = 2.4 eV on Ni) on a slab, with HSE06 for the band edges that are marked so", "program": "dft"}, "notes": ["The cut leaves half of one plane on each side, and a face that ends in a whole plane can have very different values.", "The cut breaks 15.0 Cs–Br (3.73 to 3.85 Å) and 4.5 Ni–Br (2.57 Å) bonds per nm², for the two new faces together.", "With a U, the d or f electrons at a face may have several states, and no other was sought.", "The slab is bare and stoichiometric. A learned potential (PET-OMat) chose its cut and starting positions, from which r²SCAN+U+rVV10 relaxed it, with its middle held.", "The remaining notes are on the crystal's structure and ground state.", "In our tests on five chlorides and bromides, the gap in r²SCAN with a U was up to 1.5 eV too narrow.", "r²SCAN+U+rVV10 can choose the wrong magnetic order, or give one to a crystal that really has none."], "caution": "Some of these results are doubtful; see the notes after them.", "structure": {"cell": {"a": 7.453, "c": 6.225}, "sites": [["Cs", "2c", "1/3", "2/3", 0.25], ["Ni", "2a", 0, 0, 0], ["Br", "6h", 0.842, 0.684, 0.25]], "relaxed_in": "r²SCAN+U+rVV10 (U = 2.4 eV on Ni)", "starting_structure": "a measured one from the Crystallography Open Database", "slab": {"atoms": 100, "thickness_A": 22.4, "surface_cell": {"a": 9.71, "b": 14.33, "gamma": 73.8}}}, "values": {"surface_energy_J_per_m2": null, "ionisation_energy_eV": null, "electron_affinity_eV": null}, "ground_state": {"method": "r²SCAN+U+rVV10", "program": "dft", "energy_above_hull_meV_per_atom": 0, "magnetic_order": "antiferromagnetic"}, "notes_on_the_results": {"notes": ["The slab, or the cell that it's set against, may not have kept the crystal's state of spins and orbitals, since the slab has under a quarter of that cell's gap. So its figures are unreliable, and none is given as a value."], "on_the_method": {"known_error": "None applies, since it gives no value."}}, "run_times": {"this_property": ["The learned potential PET-OMat, first guess at the structure, which DFT may not use (20 atoms): 12 s on 4 vCPUs (AMD EPYC).", "The learned potential PET-OMat, screening and relaxations of candidate slabs, 4 runs: from 44 s (at most 96 atoms, 1 face) to 5.0 min (at most 96 atoms, 9 faces) on 16 vCPUs, summing to 11 min.", "r²SCAN+U+rVV10 relaxation in a fixed cell, 10 runs (spin-polarised, cell with vacuum): from 25 s (20 atoms, 9 k-points, 5 steps) to 6.9 min (100 atoms, 6 k-points, 5 steps) on 16 vCPUs, summing to 24 min.", "r²SCAN+U+rVV10 single point, 18 runs (spin-polarised): from 11 s (20 atoms, 24 k-points) to 5.5 min (100 atoms, 6 k-points, cell with vacuum) on 16 vCPUs, summing to 24 min.", "r²SCAN+U+rVV10 single point (20 atoms, 4 k-points, spin-polarised, cell with vacuum): 45 s on 4 vCPUs (AMD EPYC).", "r²SCAN+U+rVV10 single point with band energies, 6 runs (spin-polarised): from 9 s (20 atoms, 18 k-points, bands at 1 k-point) to 13 min (100 atoms, 6 k-points, bands at 14 k-points, cell with vacuum) on 16 vCPUs, summing to 32 min.", "HSE06 single point with band energies (20 atoms, 18 k-points, bands at 4 k-points, spin-polarised): 40 s on 32 vCPUs (AMD EPYC).", "HSE06 single point, 5 runs (spin-polarised, cell with vacuum): from 47 s (20 atoms, 4 k-points) to 14 min (60 atoms, 4 k-points) on 16 vCPUs, summing to 27 min.", "Together these used 32 vCPU-hours.", "These runs were for 5 cuts of its faces together."]}}